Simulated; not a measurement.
{"formula": "Mg4Ag3", "space_group": "I4/mmm", "property": "surface energy and work function", "of": {"face": "(0 0 1)", "termination": "Mg, with Ag at 1.55 Å beneath it as cut"}, "method": {"name": "r²SCAN on a slab", "program": "dft", "known_error": "In our r²SCAN tests, work functions were 0.2 eV too low on average and up to 0.7 (37 faces of 16 crystals), and five elements' mean surface energies within 21% of measurement; compounds' are untested."}, "notes": ["The surface stress is rough: in our test on one face of a metal, it went from 0.8 to 1.9 N/m with the mesh and the thickness.", "The cut breaks 35.8 Mg–Mg (3.11 Å) bonds per nm², for the two new faces together.", "The slab is bare and stoichiometric. A learned potential (PET-OMat) chose its cut and starting positions, from which r²SCAN relaxed it. A reconstruction may have been missed, and no other thickness was tried."], "values": {"surface_energy_J_per_m2": 0.77, "work_function_eV": 3.22, "tensile_surface_stress_averaged_over_directions_N_per_m": 0.6, "outer_atoms_move_out_from_slab_middle_A": {"Mg": -0.07}}, "structure": {"cell": {"a": 3.342, "c": 23.336}, "sites": [["Mg", "4e", 0, 0, 0.2935], ["Mg", "4e", 0, 0, 0.4307], ["Ag", "2a", 0, 0, 0], ["Ag", "4e", 0, 0, 0.1399]], "relaxed_in": "r²SCAN", "starting_structure": "a calculated one from the Alexandria database", "slab": {"atoms": 7, "thickness_A": 11.7, "surface_cell": {"a": 3.34, "b": 3.34, "gamma": 90.0}}}, "ground_state": {"method": "r²SCAN", "program": "dft", "energy_above_hull_meV_per_atom": 2, "magnetic_order": "none"}, "run_times": {"this_property": ["The learned potential PET-OMat, first guess at the structure, which DFT may not use (7 atoms): 7 s on 4 vCPUs (Intel Xeon).", "The learned potential PET-OMat, screening and relaxations of candidate slabs, 3 runs (at most 112 atoms): from 39 s (1 face) to 2.4 min (14 faces) on 16 vCPUs (Intel Xeon), summing to 3.7 min.", "r²SCAN relaxation in a fixed cell (7 atoms, 121 k-points, cell with vacuum, 4 steps): 12 s on 4 vCPUs (Intel Xeon).", "r²SCAN relaxation in a fixed cell, 5 runs (cell with vacuum, 4 steps): from 28 s (28 atoms, 33 k-points) to 1.8 min (28 atoms, 44 k-points) on 16 vCPUs, summing to 4.7 min.", "r²SCAN single point, 4 runs (7 atoms): from 24 s (289 k-points, cell with vacuum) to 2.0 min (1,870 k-points) on 4 vCPUs (Intel Xeon), summing to 5.0 min.", "r²SCAN single point, 7 runs: from 19 s (14 atoms, 1,020 k-points) to 2.1 min (28 atoms, 85 k-points, cell with vacuum) on 16 vCPUs, summing to 5.8 min.", "Together these used 4.1 vCPU-hours.", "These runs were for 6 cuts of its faces together."]}}